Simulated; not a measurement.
{"formula": "EuZnAsF", "space_group": "P4/nmm", "property": "lattice thermal conductivity", "of": {"temperature_K": 300}, "method": {"name": "the phonons' Boltzmann equation with three-phonon, four-phonon and isotope scattering but none by spins, and wave-like tunnelling between branches, on forces from r²SCAN", "program": "The DFT code, phono3py 4.13 and FourPhonon 1.3, with our own scripts for the force constants", "known_error": "In our test of r²SCAN near 300 K on 44 crystals that are bonded in three dimensions, it lay typically 13% above single crystals' measured values and 50% above polycrystals', and one in ten was off by a factor of 2. None of those was a metal or a magnet, or held hydrogen."}, "notes": ["The crystal is taken as perfectly ordered, and any mixing of its elements on one kind of site, as in a solid solution, would usually lower the conductivity, and greatly if their masses differ widely.", "The conductivity is a mean over directions, for the perfect lattice as it is at 0 K, whether or not that survives to this temperature.", "The force constants were fitted to the forces in 48 randomly displaced supercells, without the long-range forces of Born charges, for which the crystal's gap in r²SCAN is too narrow.", "The strongest bonds set the cubic forces' share, which says little of a loosely held atom.", "The carriers' medians are weighted by the heat that each mode carries, and that of the free path needn't be the product of the other two. These medians follow whichever modes still carry the heat, so more scattering can raise them.", "Branches are counted from the lowest at each wavevector.", "The phonons' mesh has 1,183 wavevectors, and a listed mode's share of the heat is that of all its equivalent wavevectors together. The modes nearest Γ also stand for the longer waves that the mesh misses, so their shares, and those of the lowest frequencies, depend on the mesh.", "Tunnelling between branches is in the conductivity, and is left out of the shares of the heat and of the medians.", "The heat capacity and the diffusivity too are the vibrations' alone.", "Wavevectors q are in the reciprocal axes of the conventional cell.", "The remaining notes are on the crystal's structure and ground state.", "r²SCAN can make the volume of a compound of divalent Eu 5% too small.", "r²SCAN puts europium's filled 4f states too high, so the real gap may be much wider than r²SCAN's.", "r²SCAN can choose the wrong magnetic order, or give one to a crystal that really has none."], "caution": "Some of these results are doubtful; see the notes after them.", "values": {"conductivity_W_per_m_K": 4.0, "conductivity_by_axis_W_per_m_K": {"a": 4.5, "b": 4.5, "c": 3.1}, "isotopically_pure_conductivity_W_per_m_K": 4.1, "conductivity_in_100_nm_grains_W_per_m_K": 2.8, "conductivity_by_axis_within_one_100_nm_grain_W_per_m_K": {"a": 3.2, "b": 3.2, "c": 1.8}, "frequency_below_which_heat_is_carried_in_100_nm_grains_cm-1": {"50%": 62, "90%": 228}, "percent_of_heat_by_the_lowest_three_branches_in_100_nm_grains": 59, "lattice_thermal_diffusivity_mm2_per_s": 1.9, "isochoric_heat_capacity_MJ_per_m3_K": 2.11, "heat_carriers": {"median_free_path_nm": 23, "median_speed_km_per_s": 2.0, "median_lifetime_ps": 12, "percent_of_heat_capacity_that_carries_half_the_heat": 1.4}, "frequency_below_which_heat_is_carried_cm-1": {"50%": 47, "90%": 124}, "percent_of_heat_by_frequency_cm-1": {"0 to 25": 18, "25 to 50": 34, "50 to 75": 23, "75 to 100": 11, "100 to 125": 3, "125 to 150": 0, "150 to 175": 1, "175 to 200": 1, "200 to 225": 1, "225 to 250": 3, "over 250": 4}, "percent_of_heat_by_branch": {"1": 23, "2": 19, "3": 29, "4": 4, "5": 5, "6": 4, "7 to 24": 17}, "modes_that_carry_the_most_heat": [{"branch": 3, "at": "q = (1/13, 0, 0)", "equivalent_wavevectors": 4, "frequency_cm-1": 26, "speed_km_per_s": 4.1, "lifetime_ps": 72, "percent_of_heat": 5.8}, {"branch": 3, "at": "q = (0, 0, 1/7)", "equivalent_wavevectors": 2, "frequency_cm-1": 18, "speed_km_per_s": 3.4, "lifetime_ps": 240, "percent_of_heat": 5.3}, {"branch": 1, "at": "q = (1/13, 0, 1/7)", "equivalent_wavevectors": 8, "frequency_cm-1": 17, "speed_km_per_s": 2.0, "lifetime_ps": 140, "percent_of_heat": 4.3}, {"branch": 3, "at": "q = (1/13, 0, 1/7)", "equivalent_wavevectors": 8, "frequency_cm-1": 33, "speed_km_per_s": 3.9, "lifetime_ps": 25, "percent_of_heat": 2.8}, {"branch": 3, "at": "q = (1/13, 1/13, 0)", "equivalent_wavevectors": 4, "frequency_cm-1": 34, "speed_km_per_s": 3.7, "lifetime_ps": 35, "percent_of_heat": 1.9}, {"branch": 2, "at": "q = (1/13, 1/13, 0)", "equivalent_wavevectors": 4, "frequency_cm-1": 23, "speed_km_per_s": 2.5, "lifetime_ps": 80, "percent_of_heat": 1.9}, {"branch": 1, "at": "q = (1/13, 0, 0)", "equivalent_wavevectors": 4, "frequency_cm-1": 13, "speed_km_per_s": 2.0, "lifetime_ps": 87, "percent_of_heat": 1.6}, {"branch": 2, "at": "q = (1/13, 1/13, 1/7)", "equivalent_wavevectors": 8, "frequency_cm-1": 26, "speed_km_per_s": 2.4, "lifetime_ps": 33, "percent_of_heat": 1.3}], "heat_capacity_weighted_anharmonic_linewidth_percent_of_frequency": 2.1, "cubic_forces_at_classical_thermal_displacements_percent_of_harmonic": 22, "four_phonon_percent_of_heat_carrying_phonons_scattering": 9, "tunnelling_percent_of_conductivity": 3}, "structure": {"origin_choice": 2, "cell": {"a": 4.072, "c": 8.969}, "sites": [["Eu", "2c", 0.25, 0.25, 0.3402], ["Zn", "2a", 0.75, 0.25, 0], ["As", "2c", 0.25, 0.25, 0.8275], ["F", "2b", 0.75, 0.25, 0.5]], "relaxed_in": "r²SCAN", "starting_structure": "a calculated one from the Open Quantum Materials Database"}, "ground_state": {"method": "r²SCAN", "program": "dft", "energy_above_hull_meV_per_atom": 0, "magnetic_order": "antiferromagnetic"}, "notes_on_the_results": {"notes": ["The forces are those of the antiferromagnetic state that was calculated, at 0 K. Its spins then have less symmetry than the crystal, so the fit averages the force constants over their domains, and misses the harmonic forces by 1.5%. Heat that the spins carry is left out, and so is their scattering of phonons. That scattering would lower the lattice's part, above all where the spins are disordered. In our test at 300 K, MnF₂, MnO and MnTe, and NiO and Fe₂O₃ with a U, came out at 0.7 to 1.4 times their measured conductivities, but Cr₂O₃ at 3.4 times.", "The conductivity would be 11% higher without four-phonon scattering, and 1% lower in the relaxation-time approximation.", "Our own correction for the longest sound waves, which phono3py's mesh samples poorly, gives 11% of the conductivity.", "The grains' walls are taken to scatter every phonon. The conductivity in grains includes 0.13 W/(m K) of tunnelling, which was calculated again with the walls' scattering added to the modes' widths. The values by axis within one grain include tunnelling.", "Tunnelling isn't calculated again for the mean values without four-phonon scattering and with one isotope of each element, but is held at 0.13 W/(m K).", "By the fitted force constants, the lowest optical mode at Γ is 70 cm⁻¹, moving the atoms mostly perpendicular to c, with 43% of its kinetic energy on Zn, 39% on Eu and 14% on As; and the lowest mode of the waves that double the cell, at Z, is 38 cm⁻¹, moving the atoms mostly perpendicular to c, with 82% of its kinetic energy on Eu. Under 40 cm⁻¹ the fit can be off by tens of cm⁻¹, and can hide a weak instability. A mode can be low because its atoms are heavy, so these shares needn't show which atom is held most loosely.", "A separate calculation of its harmonic spectrum, by frozen waves, found no imaginary mode at its own wavevectors.", "The remaining notes are on the crystal's structure and ground state.", "Going by its formulas, the lowest mixture of competing phases holds more trivalent Eu than the crystal does. r²SCAN binds that ion too weakly, and so puts the crystal too low against that mixture."]}, "run_times": {"this_property": ["Drawing of randomly displaced supercells: 1 s on 4 vCPUs (AMD EPYC).", "r²SCAN single point, 52 runs (spin-polarised): from 57 s (48 atoms, 18 k-points) to 7.1 min (80 atoms, 48 k-points) on 16 vCPUs (AMD EPYC), summing to 2.2 h.", "phono3py and FourPhonon, phonon Boltzmann transport with three-phonon scattering and randomly sampled four-phonon processes, after a fit of force constants to given forces (8 atoms, 1,183 three-phonon q-points): 2.9 min on 16 vCPUs (AMD EPYC).", "Together these used 36 vCPU-hours."]}}